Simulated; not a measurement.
{"formula": "Pb2CoPuO8", "space_group": "P2/m", "property": "magnetic ground state among collinear orders", "method": {"name": "r²SCAN", "program": "dft", "known_error": "On compounds of Ce, Yb and the actinides in our tests, it told rightly whether a magnet has a net moment or is an antiferromagnet in 29 of 41, and gave moments to 30 of 43 that have no magnetic order."}, "notes": ["The moments are spins alone, and a site's is that within a sphere whose radius is about 0.4 of its atom's shortest bond.", "A label such as O3 counts that element's sites, in the structure's order.", "The values with spin–orbit coupling rest on a further run, with no atom moved and the spins started along c. All the others leave it out. A small change in an actinide's spin doesn't show that the coupling matters little.", "A partly filled 5f shell has several states in r²SCAN, and a calculation can end in one that is up to 0.1 eV per atom above the lowest, with another gap and another ranking of the magnetic orders. An order of the 5f electrons can distort a crystal far more here than it really does: in our tests it strained a cubic one by 3.5%.", "The moments on plutonium are the spins alone, without the orbital moment, which opposes the spin and is usually as large or larger. The real moments on plutonium, and their order, may be quite different, or they may vanish.", "r²SCAN puts the filled 5f levels of plutonium too high and the empty ones too low, so the real gap may be much wider than r²SCAN's, as it was by 1.5 to 2 eV in our tests of three dioxides.", "With spin–orbit coupling a gap in r²SCAN is usually too narrow, so it needn't be nearer the real one than the gap without."], "caution": "Some of these results are doubtful; see the notes after them.", "structure": {"cell": {"a": 4.863, "b": 6.437, "c": 4.952, "beta": 90.41}, "sites": [["Pb", "2i", 0, 0.2373, 0], ["Co", "1g", 0.5, 0, 0.5], ["Pu", "1h", 0.5, 0.5, 0.5], ["O", "2m", 0.2272, 0, 0.7959], ["O", "2n", 0.2051, 0.5, 0.8254], ["O", "4o", 0.3096, 0.2324, 0.3317]], "relaxed_in": "r²SCAN", "starting_structure": "a calculated one from the Alexandria database"}, "values": {"magnetic_order": "antiferromagnetic", "kind_of_order_is_decided_in_this_method": true, "net_moment_μB_per_formula_unit": 0.0, "site_moments_μB": {"Pu": [2.94, -2.94], "O3": [0.09, -0.09]}, "with_spin_orbit": {"sizes_of_spin_moments_μB": {"Pu": 2.74}}, "without_it_on_the_same_k_points": {"sizes_of_spin_moments_μB": {"Pu": 2.94}}, "list_of_orders_from_another_structure_or_filling": [{"order": "the ground state's order (spins opposed in half of the Pu–Pu pairs at 4.89 Å and none at 6.45 Å)", "energy_meV_per_magnetic_atom": -80}, {"order": "spins opposed in half of the Pu–Pu pairs at 4.89 Å and all at 6.45 Å", "energy_meV_per_magnetic_atom": 0.0}, {"order": "parallel spins", "energy_meV_per_magnetic_atom": 0}, {"order": "spins opposed in all of the Pu–Pu pairs at 4.89 Å and none at 6.45 Å", "energy_meV_per_magnetic_atom": 2.2}]}, "ground_state": {"method": "r²SCAN", "program": "dft", "energy_above_hull_meV_per_atom": 126}, "notes_on_the_results": {"notes": ["By their coarse meshes of k-points, the list's energies can be several meV off.", "The crystal's relaxation began in space group Cmmm with 12 atoms in the primitive cell, and didn't keep that symmetry.", "Spins are opposed in all of the Pu–Pu pairs at 4.86 Å and in none at 4.95 Å. The spins form alternating (100) layers, 4.9 Å apart.", "This is the lowest state found from 12 collinear starts. The list's distances and energies, per Pu, are from rougher runs with fewer k-points, on the structure to which parallel spins first relaxed. With the two compared states relaxed and with the full k-points, this state lies 3.9 meV per Pu below parallel spins. The list leaves out further states, from +5.4 up.", "Parallel spins gain 92 meV per Pu by a distortion that changes the crystal's symmetry, to which an opposed order led, and the comparison allows for that. Much of that gain may come from another filling of the f orbitals, and not from the atoms' moves.", "The list is from before parallel spins gained 92 meV per Pu, so its differences hold much of that gain, and aren't couplings of the spins."]}}